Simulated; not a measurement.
{"formula": "LaCO", "space_group": "C2/m", "property": "barrier to an ion's migration", "of": {"ion": "La", "charge": 3, "mechanism": "vacancy", "path": "the easiest that leads in all three directions"}, "method": {"name": "r²SCAN in a supercell, on paths from nudged elastic bands in the learned potential PET-MAD", "program": "The DFT code, with UPET 0.3.1 and ASE 3.30 for the paths", "known_error": ""}, "notes": ["The barrier is the least energy, above the lowest form of one isolated vacancy, at which the hops that were found join into one network in three directions. The energy to make the vacancy, its binding to other defects, and zero-point motion are left out.", "The supercell has 48 atoms and repeats every 9.7 Å, with the crystal's lattice held. The vacancy is made by removing La³⁺, against a uniform background charge, so no polaron goes with it. A real vacancy may take a lower charge than that.", "The potential's own figures and the size corrections come from structures that the learned potential PET-MAD relaxed and DFT didn't. The potential was trained on r²SCAN, and has no notion of charge.", "Each energy has its own size correction, for the strain between the defect and its periodic copies, which the potential finds in a cell of 288 atoms. By a sum over point charges, the charge's interaction with its copies makes the barrier too high by about 1.9 eV divided by the static permittivity, which wasn't calculated.", "The search follows a limited number of forms and hops, and can miss a lower path.", "Fixed settings of the search for hops, unless a run says otherwise: BFGS relaxes the defect's forms to 0.015 eV/Å or for 150 steps, whichever comes first. Each hop is first relaxed halfway along, in up to 5 of the roomiest ways past the atoms in between. Only hops that may bear on a barrier, and a few more, get a band, by one of those ways. Another way gets one only if its middle lies below that band's top, so a lower way can be missed. A band starts with 5 to 9 images between its ends, and has springs of 1 eV/Å² and the improved tangent. FIRE moves it to 0.3 eV/Å or for 25 steps, and then, with its top image climbing and looser limits for the others, to 0.04 eV/Å or for 80 steps. A band that passes a resting place is split there. A top image that hasn't settled is then moved on its own, by BFGS. A hop is given up if its ends relax to other places, if over 0.12 eV/Å is left on its top image, or if an atom jumps over 2.2 Å between images. In a larger cell BFGS relaxes each form and saddle to 0.01 eV/Å or for 110 steps, with a saddle kept from moving along its unstable mode, or along its band if none is found. It counts as lost there if its fastest atom's distance to one of its 4 nearest neighbours changes by over 0.3 Å. Any band still running 120 minutes into the search is stopped, and so is any relaxation at 180 minutes.", "Fixed settings of the denser bands in PET-MAD: up to 12 hops that still have no saddle, and may decide the easiest path or the barrier that was asked for, get such bands from two starts, and keep the lower. Those have 7 to 35 images between their ends, whatever number the run has set, and springs of 5 eV/Å². FIRE moves them whole for up to 250 steps, and only then do their top images climb, by BFGS. They are given up 220 minutes into the search, and in this potential the search's other two limits on time are 180 minutes longer than usual.", "Fixed settings of DFT's correction of a hop: it takes up to 10 quasi-Newton steps, which start from the potential's force constants and move no atom over 0.2 Å. They end once the next is predicted to change the energy by under 0.02 eV, or 0.06 after the last that is allowed, and that change is added. A saddle whose first forces reach 0.15 eV/Å (rms) is also tested by a step off it, if any step is left.", "The remaining notes are on the crystal's structure and ground state.", "The gap in r²SCAN is typically 20 to 30% too narrow, by our tests."], "caution": "Some of these results are doubtful; see the notes after them.", "structure": {"cell": {"a": 7.087, "b": 4.003, "c": 7.351, "beta": 95.47}, "sites": [["La", "4i", 0.184, 0, 0.2077], ["C", "4i", 0.4594, 0, 0.5718], ["O", "4i", 0.1524, 0, 0.8794]], "relaxed_in": "r²SCAN", "starting_structure": "a calculated one from the Materials Project"}, "values": {"barrier_in_all_three_directions_eV": 3.07, "hops_calculated_in_DFT": [{"between": "two La sites", "length_Å": 4.07, "direction": "along ⟨110⟩", "saddle_above_the_lowest_form_eV": 2.62}, {"between": "two La sites", "length_Å": 4.75, "saddle_above_the_lowest_form_eV": 3.07}, {"between": "two La sites", "length_Å": 3.84, "saddle_above_the_lowest_form_eV": 3.07}], "neighbours_of_the_moving_ion": {"at_the_limiting_saddle": "3 O at 2.15 to 2.49 Å and 1 C at 2.89 Å", "nearest_other_atom_there": "O at 2.99 Å", "nearest_O_there_had_they_not_moved": "1.68 to 2.51 Å", "nearest_O_when_it_is_on_its_lattice_site": "4 at 2.42 Å"}, "size_correction_in_the_barrier_eV": -0.04, "by_the_learned_potential_alone": {"barrier_in_all_three_directions_eV": 3.13, "energies_along_the_limiting_hop_without_size_correction_eV": [0.0, 0.53, 1.96, 2.81, 2.75, 2.52, 1.52, 0.41, 0.0], "limiting_hop_bows_by_Å": 0.8}}, "ground_state": {"method": "r²SCAN", "program": "dft", "energy_above_hull_meV_per_atom": 34, "magnetic_order": "none"}, "notes_on_the_results": {"notes": ["On the potential's vacancy and saddle, r²SCAN found forces of 0.22 eV/Å (rms). Relaxing them in r²SCAN moved atoms by up to 0.16 Å. That took 2 steps for the vacancy and 3 steps for the saddle.", "Of 9 candidate hops, the potential has a finished band for 6. The search dropped 3 of the 9 beforehand, for lying over about 5 eV halfway or for sliding to another resting place. With no correction for the cell's size, it has the limiting hop's top at 2.81 eV. The lowest hops that this calculation left to the potential are one of 4.00 Å along b, with its top at 2.69 eV; one of 3.82 Å in the ac plane, at 3.24 eV; one of 5.23 Å in the ac plane, at 4.55 eV.", "No barrier is given for the easiest path, since DFT didn't settle the saddle in 10 steps from the learned potential's structure.", "The potential's own barrier is rough, as any over 3 eV is, since a potential learns few cells that are so squeezed.", "In the supercell the potential has 2.70 eV for the saddle that limits its own easiest path, and on the same structures, with no atom moved, a second potential, PET-OMat, has 2.76 eV."]}, "run_times": {"this_property": ["The learned potential PET-MAD, relaxations and nudged elastic bands for a vacancy's hops, then single points of the smaller cell in PET-OMat (47 atoms, at least 6 paths, minima and saddles relaxed again with 287 atoms): 8.8 min on 16 vCPUs (AMD EPYC).", "The learned potential PET-MAD, finite-difference Hessian to precondition DFT's steps, 4 runs (47 atoms): 26 to 50 s each on 4 vCPUs, summing to 2.1 min.", "r²SCAN single point, 18 runs (47 atoms, 1 k-point, charged cell): 12 to 16 s each on 4 vCPUs (AMD EPYC), summing to 4.2 min.", "Together these used 2.8 vCPU-hours."]}}